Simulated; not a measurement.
{"series": "HCl* → Cl* + H* on NiSi(111)", "what_changes": "the layer that covers the face", "about": "These values are gathered from the members' own records, and the series may have further members that aren't given here. A pair of members is compared in the methods that have both. The methods disagree on it if two put it in opposite orders, each by more than any stated margin, and it's otherwise too close to tell if one is within that margin. Signs are counted likewise. A percentage is null where the mean size is within the margin. Agreement between methods doesn't show that they're right.", "quantities": [{"quantity": "the top above the free molecule, in eV", "methods_and_checks": ["Plane-wave PAW DFT. rev-vdW-DF2 made the structures and vibrations, from starts that learned potentials proposed, and r²SCAN+rVV10, optB88-vdW and RPBE are single points on those structures. optB88-vdW is close kin to rev-vdW-DF2, so their agreement shows little. RPBE has no dispersion, so it binds large fragments too weakly, to the slab and to each other. A star marks what is adsorbed. Energies are electronic, with no zero-point energy unless they say so. PET-MAD ran with D3 dispersion. A covered cell keeps its whole layer, and no barrier to getting through that is counted. Against 15 barriers of small molecules on Ru, Rh, Ir and NiAl, derived from measurements (three are those of functionals that match molecular beams, one of them RPBE), the mean absolute error was 0.41 eV (46% of the mean size) in rev-vdW-DF2, 0.50 (55%) in r²SCAN+rVV10, 0.35 (39%) in optB88-vdW and 0.16 (18%) in RPBE. On average rev-vdW-DF2 put the 7 from the gas 0.56 eV (77%) too low, the 5 splittings on the surface 0.29 eV (31%) too low and the 3 recombinations 0.28 eV (22%) too high. In rev-vdW-DF2, 29 differences between them of over 0.2 eV (0.87 on average) were 58% off, and 86% had the right sign. So rev-vdW-DF2 missed our pass mark (0.2 eV and 25%, with differences under 50% off and 85% right in sign). RPBE met it. Trends between faces are barely tested. No measured case had a halogen, a precursor or a large ligand, or was on Mo or a silicide. That check is of clean faces. Among spectators only two values were checked, water's binding among O on Ru and CO's barrier to burning among O on Rh (with 0.44 of a layer, against the measured 0.5), and the mean absolute error was 0.18 eV (20% of the mean size) in rev-vdW-DF2, 0.33 (37%) in r²SCAN+rVV10, 0.18 (21%) in optB88-vdW and 0.27 (30%) in RPBE. These are too few for a pass."], "members": [{"member": "none", "rev-vdW-DF2": -0.22, "r²SCAN+rVV10": -0.28, "optB88-vdW": -0.21, "RPBE": 0.18}, {"member": "Si*, 3 in the cell, or 2.6 a nm²", "rev-vdW-DF2": -0.11, "r²SCAN+rVV10": -0.06, "optB88-vdW": -0.14, "RPBE": 0.28}, {"member": "Cl*, 4 in the cell, or 3.5 a nm²", "note": "Its own record lists doubts.", "rev-vdW-DF2": 0.06, "r²SCAN+rVV10": 0.07, "optB88-vdW": 0.04, "RPBE": 0.6}, {"member": "Cl*, 8 in the cell, or 6.9 a nm²", "note": "Its own record lists doubts.", "rev-vdW-DF2": 0.36, "r²SCAN+rVV10": 0.36, "optB88-vdW": 0.38, "RPBE": 1.06}], "agreement": {"margin": 0.05, "all methods but RPBE": {"on_each_member's_sign": {"agree": 3, "disagree": 0, "too_close_to_tell": 1}, "on_each_pair's_order": {"agree": 6, "disagree": 0}}, "all methods": {"on_each_member's_sign": {"agree": 1, "disagree": 2, "too_close_to_tell": 1}, "on_each_pair's_order": {"agree": 6, "disagree": 0}}, "r²SCAN+rVV10 against rev-vdW-DF2": {"on_each_member's_sign": {"agree": 4, "disagree": 0}, "on_each_pair's_order": {"agree": 6, "disagree": 0}, "mean_difference": 0.0, "mean_absolute_difference_as_percent_of_the_mean_size": 16.0, "mean_absolute_difference_in_changes_between_members_as_percent_of_their_mean_size": 17.8}, "optB88-vdW against rev-vdW-DF2": {"on_each_member's_sign": {"agree": 3, "disagree": 0, "too_close_to_tell": 1}, "on_each_pair's_order": {"agree": 6, "disagree": 0}, "mean_difference": -0.005, "mean_absolute_difference_as_percent_of_the_mean_size": 10.7, "mean_absolute_difference_in_changes_between_members_as_percent_of_their_mean_size": 9.4}, "RPBE against rev-vdW-DF2": {"on_each_member's_sign": {"agree": 2, "disagree": 2}, "on_each_pair's_order": {"agree": 6, "disagree": 0}, "mean_difference": 0.508, "mean_absolute_difference_as_percent_of_the_mean_size": 270.7, "mean_absolute_difference_in_changes_between_members_as_percent_of_their_mean_size": 56.0}}}]}